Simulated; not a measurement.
{"formula": "Cu2Au8Ga", "space_group": "C2/m", "property": "Mössbauer parameters", "of": {"nucleus": "197Au"}, "method": {"name": "r²SCAN", "program": "dft", "known_error": "Those of linear gold(I) were 11 to 38% too small, and those of square-planar gold(III) up to 1.9 mm/s off, most of all where the measured one is near zero."}, "notes": ["Spin–orbit coupling is left out, which can move the gradients at and beside Au. In our tests it moved some heavy elements' by next to nothing, and Bi's in Bi₂Se₃ by over half.", "Where the asymmetry is near 1, the signs and Vzz's axis say little."], "caution": "Some of these results are doubtful; see the notes after them.", "structure": {"cell": {"a": 14.003, "b": 4.178, "c": 6.489, "beta": 108.46}, "sites": [["Cu", "4i", 0.2792, 0, 0.3595], ["Au", "4i", 0.1021, 0, 0.4561], ["Au", "4i", 0.1769, 0, 0.9271], ["Au", "4i", 0.3491, 0, 0.7897], ["Au", "4i", 0.4556, 0, 0.2712], ["Ga", "2a", 0, 0, 0]], "relaxed_in": "r²SCAN", "starting_structure": "a calculated one from the Alexandria database"}, "values": {"sites": {"Au1": {"isomer_shift_mm_per_s": null, "quadrupole_splitting_mm_per_s": -0.88, "Vzz_1e21_V_per_m2": -7.77, "asymmetry": 0.67, "Vzz_axis": "along b"}, "Au2": {"isomer_shift_mm_per_s": null, "quadrupole_splitting_mm_per_s": -0.46, "Vzz_1e21_V_per_m2": -4.01, "asymmetry": 0.7, "Vzz_axis": "along b"}, "Au3": {"isomer_shift_mm_per_s": null, "quadrupole_splitting_mm_per_s": -1.23, "Vzz_1e21_V_per_m2": -10.2, "asymmetry": 0.94, "Vzz_axis": "at 47° to its shortest bond (to Cu)"}, "Au4": {"isomer_shift_mm_per_s": null, "quadrupole_splitting_mm_per_s": -0.66, "Vzz_1e21_V_per_m2": -5.96, "asymmetry": 0.55, "Vzz_axis": "at 47° to its shortest bond (to Cu)"}}}, "ground_state": {"method": "r²SCAN", "program": "dft", "energy_above_hull_meV_per_atom": 32, "magnetic_order": "none"}, "notes_on_the_results": {"notes": ["The parameters are for atoms at rest. Velocities are for the γ ray of 77.3 keV. The splitting has the sign of eQVzz, for the ground level's tabulated quadrupole moment Q of +547 mb (Stone, IAEA, INDC(NDS)-0833, 2021). A site's number counts its element's sites in the structure's order.", "At Au1 the isomer shift comes out as +0.35 mm/s.", "At Au2 the isomer shift comes out as +0.30 mm/s.", "At Au2, a coarser mesh of k-points changes the quadrupole splitting by 0.06 mm/s.", "At Au3 the isomer shift comes out as +0.50 mm/s.", "At Au4 the isomer shift comes out as −0.05 mm/s.", "By Löwdin's projections in the DFT code, Au1's d orbitals hold 9.75 electrons, and dxy + dx²−y² − (dxz + dyz)/2 − dz² is 0.00, with z along the axis of Vzz; Au3's d orbitals hold 9.74 electrons, and dxy + dx²−y² − (dxz + dyz)/2 − dz² is 0.00, with z along the axis of Vzz; Au4's d orbitals hold 9.74 electrons, and dxy + dx²−y² − (dxz + dyz)/2 − dz² is −0.01, with z along the axis of Vzz. These counts move charge from anions to cations, so they compare only between sites with like neighbours, and to about 0.03 electron. A positive imbalance makes Vzz more positive, but uneven p orbitals, which aren't counted, often outweigh it.", "The isomer shift is against a source in Pt, from the density at the nucleus by a straight line that is fitted to the measured shifts of 12 sites. It misses those by nearly a fifth of their range, so the shift isn't given as a value."]}, "run_times": {"this_property": ["r²SCAN single point with electric field gradients (11 atoms, 1,125 k-points): 58 s on 16 vCPUs (Intel Xeon).", "r²SCAN single point with electric field gradients on a coarser k-mesh as a check (11 atoms, 560 k-points): 2.3 min on 4 vCPUs (Intel Xeon).", "r²SCAN single point (11 atoms, 560 k-points): 47 s on 16 vCPUs (Intel Xeon).", "Together these used 37 vCPU-minutes."]}}